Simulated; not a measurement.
{"material": "amorphous SiO₂/largely crystalline HfO₂ with an oxide layer of Te, at 10.9×10¹⁴ cations/cm²", "family": "thinner and thicker dipole layers between amorphous silica and largely crystalline hafnia", "design": {"dopant": "Te", "codopant": null, "share": 50, "cations": 12}, "added_cations_1e14_per_cm2": {"Te": 10.88}, "method": "Learned potentials made this structure. NEP89 quenched the two films, and PET-MAD relaxed them, and then, with every mass set to 25 u, melted the middle of the stack at 5000 K, held it at 3200 K for 4.5 ps, cooled it to 1400 K in 9 ps and then to 100 K, and relaxed it. r²SCAN at 500 eV (PAW, Γ point, dipole correction) then relaxed it for up to 12 steps, towards 0.12 eV/Å. Atoms tagged 0 stayed where the potentials put them, and those tagged 2 moved as one body. The undoped stacks' and crystalline oxides' values were calculated beforehand in the DFT code, with the same PAW files. A threshold shift is the vacuum step of a blank, which is the same stack with a layer of HfO₂, less this stack's. The blank's layer has as many cations as this one. What HSE06 adds to the blank is taken from a blank with eight. No cell was tested for whether bonds still join the silica to the hafnia.", "check_against_measurements": "At this dose the method failed its check. With La, Al and Y, mean shifts from the blank were 0.37 V off, where predicting no shift gives 0.29, though the three came out in the measured order. From the stack with no layer, which wasn't the check's zero, they were 0.20 V off. The measured values were interpolated or scaled from other doses, and the other elements and quantities are unchecked at this one. No measured shift was compared for Te.", "limits": "There is no silicon channel, gate metal or fixed charge, and the layer was put at the interface by hand. The potentials have no explicit long-range electrostatics. PET-MAD's energies favour large dipoles more than r²SCAN's do, so it probably exaggerates differences between layers. The slab's free faces can set its gap. The melt's height is fixed by an assumed volume for each oxide, which the added thickness mostly repeats.", "note": "This is one small glass. Its step scatters from glass to glass by 0.6 to 1.2 V, depending on the layer, so only the mean of many is a prediction. A state's shares are as the DFT code divides it among the atoms, and another division would give other shares.", "zero_of_the_shifts": "The blank only adds HfO₂ to HfO₂, which should shift nothing, yet its vacuum step lies 0.41 ± 0.05 V from that of the stack with no layer, for an unknown cause. So the zero of these shifts is unsure by about that much, and those from the blank were mostly more negative than the measured ones.", "threshold_shift_of_all_cells_V": {"mean": -0.941, "standard_error": 0.08, "cells": 128, "mean_from_the_stack_with_no_layer": -0.531}, "r2SCAN": {"vacuum_step_hafnia_less_silica_eV": -0.608, "slab_gap_eV": 2.857, "highest_filled_state_shares": {"O": 0.94, "Si": 0.0, "Hf": 0.06, "Te": 0.0}, "lowest_empty_state_shares": {"O": 0.45, "Si": 0.01, "Hf": 0.02, "Te": 0.52}, "threshold_shift_V": -0.86, "largest_force_left_eV_per_angstrom": 0.441, "dopants": {"Te": {"effective_coordination_number": 3.29, "oxygen_bond_angstrom": 1.923, "share_of_its_oxygens_on_Si": 0.13, "share_of_its_oxygens_on_Hf": 0.42}}, "Si_O_Si_bridges": 46, "oxygens_on_one_Si": 4, "O_O_bonds": 0}, "structure_from_the_learned_potentials": {"cell_angstrom": [10.5, 10.5, 32.0], "elements": "O O Si O O O O O O O Si O O O Si Si O O Si Si O O Si Si O O Si O Si Si O Si Si Si Si Si O Si Si O Si O Si O O O O O Si O O O O O O Si O O O O O O O Si O O Si O O O O O O Hf Hf Hf O O O Hf O O O O O Hf O O O Hf Hf Hf O O O Hf O O O O O Hf O O O O O O O Hf O O O O Hf O Hf O O Hf Hf O O O Hf O O O O O Hf O Hf Hf Hf Hf O Hf O O O Hf O Hf O O O Te O O Te O Te Te O O O O O Te O O O O Te Te O Te Te O Te O Te O O O O O Te O", "tags": "101000101101001011110110100000111000111111111010111100001000001000010111221122212111221111121222212112122121221211111212211122222221111211122221111111111111111111111111111111111111", "positions_angstrom": [[8.229, 8.873, 10.06], [10.096, 2.97, 6.2], [1.028, 9.156, 11.248], [10.276, 7.886, 8.323], [8.275, 9.634, 7.68], [0.673, 5.413, 7.442], [8.344, 4.672, 10.56], [6.567, 9.819, 5.535], [1.08, 6.358, 9.892], [9.823, 7.598, 18.084], [7.968, 6.648, 6.549], [5.85, 6.656, 13.739], [10.433, 0.871, 7.745], [6.603, 4.826, 8.541], [6.194, 7.216, 12.242], [10.237, 1.318, 6.19], [3.299, 2.513, 11.253], [8.646, 10.408, 12.167], [8.967, 1.493, 12.234], [1.601, 5.072, 10.684], [8.426, 7.992, 5.693], [1.062, 10.138, 12.51], [6.212, 2.861, 12.508], [3.906, 7.888, 8.099], [2.358, 8.246, 11.355], [9.047, 0.356, 5.566], [1.273, 0.52, 8.576], [5.052, 3.951, 6.72], [8.095, 9.594, 6.067], [8.754, 8.41, 8.632], [6.09, 3.559, 11.028], [3.828, 8.864, 11.063], [3.066, 2.794, 9.692], [2.573, 0.771, 6.036], [4.541, 2.48, 7.17], [5.128, 10.182, 6.2], [3.682, 10.442, 11.383], [1.072, 0.799, 13.587], [8.67, 8.89, 11.602], [7.627, 7.973, 12.419], [6.769, 4.828, 10.208], [5.01, 8.271, 11.953], [3.695, 1.306, 12.229], [2.695, 4.375, 9.7], [5.217, 1.569, 12.689], [2.347, 10.496, 7.471], [5.764, 3.881, 13.68], [4.578, 6.407, 7.95], [9.499, 3.603, 10.198], [0.36, 4.058, 10.939], [6.249, 6.163, 10.999], [9.218, 2.097, 10.74], [7.896, 7.128, 8.118], [5.435, 1.147, 6.882], [3.135, 2.264, 6.374], [9.962, 4.317, 7.162], [7.708, 2.312, 12.818], [4.354, 2.448, 8.777], [2.32, 7.533, 7.86], [6.473, 6.124, 6.192], [8.878, 5.3, 6.439], [1.109, 0.936, 5.355], [4.162, 8.571, 9.528], [0.96, 6.769, 8.336], [9.624, 3.639, 8.609], [4.681, 8.892, 7.085], [5.628, 5.337, 7.343], [1.805, 1.912, 9.209], [3.78, 10.468, 5.276], [10.183, 8.302, 11.534], [7.318, 8.748, 17.913], [1.004, 9.982, 9.822], [5.811, 5.684, 24.713], [7.066, 2.182, 26.295], [6.901, 6.132, 22.731], [5.584, 2.384, 22.556], [8.534, 5.686, 24.9], [5.812, 2.182, 24.712], [5.774, 0.433, 26.669], [3.113, 2.662, 19.44], [5.772, 7.438, 26.669], [9.896, 3.884, 23.042], [5.023, 5.13, 16.037], [9.68, 10.265, 22.963], [0.519, 3.934, 26.661], [9.65, 7.434, 25.188], [6.203, 9.989, 20.844], [9.991, 7.564, 23.078], [4.655, 7.194, 23.094], [2.799, 9.174, 19.535], [0.339, 0.846, 19.95], [7.068, 9.18, 26.295], [6.941, 4.025, 22.809], [3.286, 2.185, 24.909], [5.814, 9.179, 24.711], [9.649, 3.934, 25.187], [0.52, 0.433, 26.662], [5.655, 6.09, 21.114], [8.536, 9.183, 24.901], [0.952, 0.382, 15.148], [9.016, 10.28, 20.014], [4.398, 7.437, 25.199], [0.962, 9.39, 20.538], [8.216, 7.432, 26.718], [2.961, 3.934, 26.721], [2.248, 4.183, 18.439], [5.773, 3.936, 26.67], [4.647, 1.734, 20.721], [8.213, 3.934, 26.713], [1.811, 9.183, 26.294], [0.538, 5.647, 20.407], [0.519, 7.434, 26.662], [2.222, 0.641, 19.048], [4.838, 0.508, 23.132], [3.439, 5.606, 22.171], [9.907, 1.897, 21.495], [8.46, 3.469, 21.505], [0.562, 5.678, 24.705], [7.164, 8.26, 22.41], [1.812, 5.682, 26.293], [7.068, 5.684, 26.294], [1.86, 4.397, 22.569], [5.851, 10.246, 16.384], [8.793, 10.179, 16.044], [9.649, 0.435, 25.189], [3.284, 9.186, 24.909], [2.96, 0.435, 26.724], [3.284, 5.686, 24.907], [0.559, 2.182, 24.707], [8.215, 0.433, 26.716], [4.4, 0.435, 25.2], [7.387, 1.615, 21.961], [8.142, 10.211, 21.72], [0.982, 9.142, 22.627], [5.213, 9.129, 22.435], [4.4, 3.936, 25.198], [10.307, 5.76, 14.096], [1.024, 2.432, 22.624], [4.382, 3.972, 23.095], [0.561, 9.179, 24.707], [8.532, 2.183, 24.9], [1.813, 2.184, 26.293], [2.958, 7.434, 26.722], [0.235, 5.811, 22.436], [9.229, 3.655, 19.61], [3.9, 4.388, 20.474], [0.207, 8.238, 15.377], [7.104, 8.733, 15.984], [4.588, 9.994, 18.73], [10.292, 1.608, 18.133], [10.06, 6.388, 16.006], [2.402, 4.965, 15.003], [5.259, 3.316, 15.517], [1.468, 5.879, 18.795], [1.637, 2.39, 20.713], [9.871, 4.255, 16.906], [6.628, 3.596, 20.214], [10.291, 1.739, 13.179], [7.43, 6.012, 18.814], [3.889, 10.038, 16.424], [1.933, 7.058, 22.445], [2.82, 6.974, 19.586], [3.61, 9.078, 21.297], [8.581, 5.645, 21.75], [0.053, 9.783, 16.484], [5.743, 0.881, 19.323], [5.58, 7.494, 16.43], [5.657, 5.026, 19.508], [1.221, 4.497, 13.716], [2.881, 8.726, 17.398], [4.43, 6.8, 15.078], [1.679, 0.517, 22.772], [8.919, 2.976, 17.879], [2.108, 5.407, 12.201], [2.587, 1.431, 13.441], [4.634, 2.159, 18.192], [3.952, 8.946, 14.857], [8.275, 6.814, 15.798], [8.295, 7.654, 19.175], [6.903, 3.082, 16.218]]}, "structure_after_r2SCAN": {"cell_angstrom": [10.5, 10.5, 32.0], "elements": "O O Si O O O O O O O Si O O O Si Si O O Si Si O O Si Si O O Si O Si Si O Si Si Si Si Si O Si Si O Si O Si O O O O O Si O O O O O O Si O O O O O O O Si O O Si O O O O O O Hf Hf Hf O O O Hf O O O O O Hf O O O Hf Hf Hf O O O Hf O O O O O Hf O O O O O O O Hf O O O O Hf O Hf O O Hf Hf O O O Hf O O O O O Hf O Hf Hf Hf Hf O Hf O O O Hf O Hf O O O Te O O Te O Te Te O O O O O Te O O O O Te Te O Te Te O Te O Te O O O O O Te O", "tags": "101000101101001011110110100000111000111111111010111100001000001000010111221122212111221111121222212112122121221211111212211122222221111211122221111111111111111111111111111111111111", "positions_angstrom": [[8.302, 8.881, 10.075], [10.096, 2.97, 6.2], [1.133, 9.183, 11.276], [10.276, 7.886, 8.323], [8.275, 9.634, 7.68], [0.673, 5.413, 7.442], [8.41, 4.704, 10.549], [6.567, 9.819, 5.535], [1.092, 6.381, 9.895], [10.498, 8.403, 18.033], [7.968, 6.648, 6.549], [5.906, 6.643, 13.656], [10.433, 0.871, 7.745], [6.603, 4.826, 8.541], [6.293, 7.248, 12.204], [10.237, 1.318, 6.19], [3.407, 2.594, 11.198], [8.797, 10.405, 12.165], [9.104, 1.497, 12.19], [1.639, 5.086, 10.664], [8.426, 7.992, 5.693], [1.182, 10.168, 12.535], [6.367, 2.904, 12.476], [3.906, 7.888, 8.099], [2.482, 8.302, 11.378], [9.047, 0.356, 5.566], [1.273, 0.52, 8.576], [5.052, 3.951, 6.72], [8.095, 9.594, 6.067], [8.754, 8.41, 8.632], [6.19, 3.544, 10.974], [3.941, 8.923, 11.045], [3.062, 2.82, 9.66], [2.573, 0.771, 6.036], [4.541, 2.48, 7.17], [5.128, 10.182, 6.2], [3.822, 10.517, 11.293], [1.232, 0.909, 13.528], [8.788, 8.887, 11.608], [7.75, 7.957, 12.415], [6.83, 4.839, 10.196], [5.176, 8.354, 11.87], [3.845, 1.383, 12.145], [2.675, 4.392, 9.614], [5.336, 1.644, 12.674], [2.347, 10.496, 7.471], [6.08, 3.98, 13.62], [4.578, 6.407, 7.95], [9.551, 3.613, 10.201], [0.407, 4.074, 10.944], [6.321, 6.181, 10.974], [9.3, 2.087, 10.684], [7.896, 7.128, 8.118], [5.435, 1.147, 6.882], [3.135, 2.264, 6.374], [9.962, 4.317, 7.162], [7.834, 2.278, 12.768], [4.354, 2.448, 8.777], [2.32, 7.533, 7.86], [6.473, 6.124, 6.192], [8.878, 5.3, 6.439], [1.109, 0.936, 5.355], [4.2, 8.582, 9.505], [0.96, 6.769, 8.336], [9.624, 3.639, 8.609], [4.681, 8.892, 7.085], [5.628, 5.337, 7.343], [1.805, 1.915, 9.21], [3.78, 10.468, 5.276], [10.298, 8.309, 11.546], [7.782, 9.103, 17.85], [1.052, 9.986, 9.829], [6.916, 6.754, 24.364], [8.171, 3.252, 25.946], [7.896, 7.099, 22.42], [6.702, 3.451, 22.188], [9.639, 6.756, 24.551], [6.916, 3.253, 24.364], [6.879, 1.503, 26.32], [4.118, 3.601, 19.108], [6.877, 8.509, 26.32], [10.97, 4.971, 22.696], [5.636, 5.233, 16.057], [10.796, 11.451, 22.709], [1.624, 5.005, 26.312], [10.755, 8.504, 24.839], [7.264, 10.952, 20.622], [11.086, 8.662, 22.708], [5.744, 8.204, 22.736], [3.886, 10.14, 19.35], [1.428, 1.723, 19.827], [8.173, 10.251, 25.946], [8.109, 5.033, 22.54], [4.391, 3.255, 24.56], [6.919, 10.25, 24.362], [10.753, 5.004, 24.838], [1.625, 1.504, 26.313], [6.674, 7.013, 20.747], [9.641, 10.254, 24.552], [1.222, 0.684, 15.111], [10.071, 11.195, 19.877], [5.503, 8.507, 24.85], [1.99, 10.224, 20.253], [9.32, 8.503, 26.369], [4.065, 5.005, 26.372], [3.248, 5.218, 18.147], [6.877, 5.007, 26.321], [5.645, 2.649, 20.398], [9.318, 5.004, 26.364], [2.916, 10.253, 25.945], [1.536, 6.57, 20.09], [1.623, 8.504, 26.313], [3.302, 1.543, 18.896], [5.918, 1.579, 22.802], [4.51, 6.679, 21.753], [10.969, 3.026, 21.144], [9.534, 4.484, 21.12], [1.667, 6.748, 24.356], [8.205, 9.215, 22.154], [2.917, 6.752, 25.944], [8.172, 6.754, 25.945], [2.951, 5.457, 22.203], [6.35, 10.504, 16.062], [9.322, 10.439, 16.184], [10.754, 1.505, 24.84], [4.388, 10.257, 24.56], [4.064, 1.505, 26.375], [4.389, 6.756, 24.558], [1.664, 3.252, 24.358], [9.32, 1.503, 26.367], [5.505, 1.505, 24.851], [8.478, 2.584, 21.677], [9.232, 11.134, 21.586], [2.23, 10.128, 22.307], [6.244, 10.178, 22.181], [5.505, 5.007, 24.848], [11.024, 6.229, 14.186], [2.085, 3.539, 22.269], [5.528, 5.079, 22.733], [1.666, 10.25, 24.358], [9.637, 3.254, 24.551], [2.918, 3.254, 25.944], [4.063, 8.505, 26.373], [1.288, 6.869, 22.125], [10.05, 4.464, 19.083], [4.958, 5.236, 20.15], [0.861, 8.566, 15.483], [7.703, 8.994, 15.926], [5.633, 10.844, 18.667], [11.392, 2.322, 17.966], [10.703, 6.724, 16.066], [3.087, 5.059, 14.774], [6.057, 3.435, 15.573], [2.635, 6.93, 18.634], [2.655, 3.469, 20.343], [10.628, 4.462, 16.259], [7.558, 4.439, 20.118], [10.444, 1.812, 13.078], [8.512, 6.65, 18.741], [4.442, 10.415, 15.848], [3.004, 8.076, 22.176], [4.026, 7.771, 19.664], [4.474, 10.13, 21.261], [9.614, 6.697, 21.365], [0.604, 10.088, 16.601], [6.764, 1.728, 19.125], [6.215, 7.724, 16.315], [6.672, 5.823, 19.219], [1.607, 4.679, 13.812], [3.718, 9.445, 17.334], [4.895, 6.846, 15.261], [2.705, 1.601, 22.211], [9.844, 3.371, 17.562], [2.256, 5.424, 12.125], [2.741, 1.512, 13.332], [5.678, 3.056, 17.872], [4.381, 9.051, 14.607], [8.931, 7.152, 15.82], [9.02, 8.391, 19.168], [7.818, 3.514, 15.873]]}, "run_times": ["melt and quench of 2 cells with the learned potential PET-MAD, 64 runs (180 atoms): 2,871 to 10,060 s each on 4 vCPUs (AMD EPYC, Intel Xeon).", "r²SCAN relaxation, 128 runs (180 atoms): 181 to 1,734 s each on 16 vCPUs (AMD EPYC, Intel Xeon).", "HSE06 single point, 4 runs (180 atoms): 1,315 to 2,470 s each on 16 vCPUs (Intel Xeon)."]}